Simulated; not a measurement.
{"film": "amorphous SiBCN with 8% H", "gas": "N₂", "method": "Plane-wave PAW DFT in VASP 6.6.1, at Γ, in fixed periodic cells with one neutral molecule or atom of the gas. The learned potential PET-MAD-S 1.6, with D3, proposed the sites and paths, and chose the optimiser's steps. Any structure here was then relaxed on r²SCAN+rVV10's own forces, with a cutoff of 400 eV and VASP's standard PAW datasets for most non-metals. Those settings also gave the vibrations, and leave multiple bonds such as N₂'s about 1% too long. Energies are single points at those structures, with more accurate datasets and a cutoff of 600 eV, in r²SCAN+rVV10, rev-vdW-DF2, PBE0-D3(BJ) and r²SCAN. The last lacks long-range dispersion, and any of them may prefer another site or path than the first's. Spin is assumed to be absent. Energies have no zero-point or thermal term, unless they say so.", "cells": "The film is modelled by 5 periodic cells, with no surface, which were chosen from 12 for a low energy and a wide gap. Each was built from chosen groups, with no dangling bond, by Wooten, Winer and Weaire's bond switching on our own rough springs, at a chosen 2.3 g/cm³, so its chemistry is assumed, and a deposited film has more defects. The learned potential PET-MAD-S 1.6 then relaxed each, with or without a brief anneal, and kept whichever of 20 or more local disturbances lowered it, and r²SCAN+rVV10 relaxed it to zero stress. Relaxing them broke a few bonds in four of the five, so their gaps may be those of defects. This case tried 5 of them, with their atoms relaxed again in VASP.", "check_against_measurements": "This case has no verdict of its own. r²SCAN+rVV10's medians, with zero-point energy, were compared with measurements by marks that were set beforehand. For He, Ne, H₂, O₂, Ar and N₂ in plain, melt-quenched amorphous SiO₂ they're 0.07 eV from silica glass's heats of solution on average, and five bind too strongly. That passes the mark of 0.1 eV, but is 64% of their mean size, so it shows little more than that they're small. SiO₂ of ordinary density that was built by bond switching does the same.", "known_errors": "These are in r²SCAN+rVV10, with percentages of the values' mean size. A case's cells scatter by 0.12 eV (33%) on average, as a standard deviation, so a median of five is itself rough. In cells of 22 films, nearly all of light elements, eight k-points, relaxing at the final settings, or single points in a second code (our DFT code) each moved the value by at most 0.006 eV (under 2%) on average, as did eight copies of the cell with one molecule, in the learned potential. A harder search from another seed found a site more than 0.05 eV lower in 1 of 30 cells, by 0.38 eV (57% of that one).", "film_alone": {"atoms_in_a_cell": {"Si": 28, "B": 24, "N": 54, "C": 8, "H": 10}, "density_g_per_cm3": 2.39, "median_gap_at_Γ_eV": {"r²SCAN+rVV10": 2.67, "rev-vdW-DF2": 2.27, "PBE0-D3(BJ)": 4.09, "r²SCAN": 2.69}}, "definitions": "A cell's energy of solution is that of moving one molecule or atom from the vacuum to the lowest site found in that cell, and is negative where it binds. The gas has to stay whole, with no new covalent bond, though it may bind to a metal's ion, and H₂O, NH₃, HF and H₂ to any cation. The potential relaxed it from dozens of starts in each cell, and r²SCAN+rVV10 from the lowest few of those. A real film also has rare sites that cells so small lack, which could hold the first of a gas more tightly. The gas's vibrations are harmonic, with the film held. One whose force constant is negative or under 0.05 eV/Å² is listed as soft, and is raised to that wherever it's used. The film's strain energy is that of its atoms as they stand, with the gas taken away, minus the relaxed film's. Two of the film's atoms count as bonded up to 0.33 Å beyond their covalent radii's sum, but not a metal to a metal, Si or Ge, nor two cations that only share an edge. A bond is listed as broken or made only if their distance also changes by more than 0.5 Å.", "cells_with_a_value": 5, "doubts": ["Some of these results are doubtful; see the notes after them."], "free_gas_in_r²SCAN+rVV10": {"bonds_Å": [1.111], "wavenumbers_per_cm": [2500]}, "median_energy_of_solution_eV": {"r²SCAN+rVV10": -0.34, "rev-vdW-DF2": -0.3, "PBE0-D3(BJ)": -0.33, "r²SCAN": -0.06}, "methods_with_dispersion_agree": {"on_the_sign": true, "spread_eV": 0.04, "as_a_percent_of_r²SCAN+rVV10's": 12}, "r²SCAN+rVV10's_median_with_the_gas's_zero-point_energy_eV": -0.31, "by_cell": {"cell 1": {"energy_above_the_free_gas_eV": {"r²SCAN+rVV10": -0.33, "rev-vdW-DF2": -0.29, "PBE0-D3(BJ)": -0.31, "r²SCAN": -0.02}, "r²SCAN+rVV10": {"zero-point_energy_above_the_free_gas's_eV": 0.03, "gas's_wavenumbers_per_cm": ["soft", 70, 100, 140, 180, 2480], "gas's_bonds_Å": [1.113], "nearest_contacts_Å": "N···H 2.66, N···B 2.92, N···N 2.95, N···N 3.02, N···N 3.09, N···N 3.12", "gas's_Bader_charge": -0.04, "from_its_centre_to_the_untouched_film's_nearest_atom_Å": 3.09, "film's_largest_move_Å": "B 0.76", "film's_strain_energy_eV": 0.01, "film's_bonds_changed": {"made": {"B–N": 1}}, "gas's_atoms_from_its_centre_Å": "N -0.24 -0.16 0.47; N 0.24 0.16 -0.47", "film's_atoms_within_4_Å_of_that_centre": "H 0.08 -1.53 2.73; N 2.16 2.28 0.51; N -2.31 -0.11 -2.20; N 1.04 -1.23 2.91; B -1.67 -1.38 -2.58; N -3.06 -1.45 0.08; Si -3.33 -0.04 -0.87; B 2.11 0.86 -2.61; N -3.22 1.39 0.15; Si -0.15 2.76 -2.38; H 0.54 -3.23 1.64; B 2.07 -2.03 2.26; N 2.24 -2.31 -1.80; N 3.21 0.68 -1.71; N -1.88 2.70 -1.75; B -2.57 -2.70 -0.54; N 1.53 2.20 -2.65; B 2.35 2.23 1.96; N -2.00 -2.67 -1.86; N 1.55 -3.21 1.49; N -0.67 -1.43 -3.58; C 1.56 1.82 3.14; B -3.42 -1.40 1.47; Si 3.41 1.95 -0.63"}}, "cell 2": {"energy_above_the_free_gas_eV": {"r²SCAN+rVV10": -0.34, "rev-vdW-DF2": -0.3, "PBE0-D3(BJ)": -0.33, "r²SCAN": -0.06}, "r²SCAN+rVV10": {"zero-point_energy_above_the_free_gas's_eV": 0.03, "gas's_wavenumbers_per_cm": [60, 90, 110, 130, 140, 2500], "gas's_bonds_Å": [1.111], "nearest_contacts_Å": "N···H 2.62, N···Si 2.85, N···N 3.03, N···N 3.11, N···N 3.13, N···N 3.14", "gas's_Bader_charge": -0.04, "from_its_centre_to_the_untouched_film's_nearest_atom_Å": 3.0, "film's_largest_move_Å": "N 0.02", "film's_strain_energy_eV": 0.01, "film's_bonds_changed": "none", "gas's_atoms_from_its_centre_Å": "N 0.12 -0.51 0.18; N -0.12 0.51 -0.18", "film's_atoms_within_4_Å_of_that_centre": "H -0.07 -2.84 -0.98; N -0.46 0.07 -3.27; N 0.86 -0.25 3.20; Si 0.33 -3.07 1.43; N -1.65 0.67 2.94; Si -0.72 -0.79 3.27; N 2.26 0.32 -2.67; N -0.13 -3.51 -0.21; N -0.93 -2.34 2.49; N 1.39 3.01 -1.42; N 1.98 -2.39 1.89; N -1.80 3.02 -1.07; Si 2.33 -0.93 2.77; B -0.75 1.42 -3.41; H 3.65 0.12 1.10; N -3.11 -0.70 -2.11; N -1.15 3.30 1.72; Si 1.83 2.06 -2.79; N 3.34 0.35 2.05"}}, "cell 3": {"energy_above_the_free_gas_eV": {"r²SCAN+rVV10": -0.38, "rev-vdW-DF2": -0.39, "PBE0-D3(BJ)": -0.37, "r²SCAN": -0.12}, "r²SCAN+rVV10": {"zero-point_energy_above_the_free_gas's_eV": 0.02, "gas's_wavenumbers_per_cm": ["soft", 40, 50, 70, 90, 2490], "gas's_bonds_Å": [1.113], "nearest_contacts_Å": "N···H 2.64, N···H 2.80, N···H 3.21, N···H 3.34, N···H 3.35, N···N 3.49", "gas's_Bader_charge": -0.02, "from_its_centre_to_the_untouched_film's_nearest_atom_Å": 3.06, "film's_largest_move_Å": "H 0.02", "film's_strain_energy_eV": 0.0, "film's_bonds_changed": "none", "gas's_atoms_from_its_centre_Å": "N -0.12 -0.54 -0.02; N 0.12 0.54 0.02", "film's_atoms_within_4_Å_of_that_centre": "H -0.67 1.87 -2.32; H -0.54 3.10 0.05; H 0.21 0.53 3.36; N 3.16 -0.17 1.70; H -2.64 -2.51 0.18; N 2.30 1.43 -2.55; N -2.86 2.12 1.17; B 3.09 -2.08 -0.55; N 2.59 -2.67 0.68; H -0.13 -0.51 -3.76; N -1.31 2.65 -2.43; H 0.86 -3.66 -0.72; N 1.08 1.03 3.56; H 1.83 -3.33 0.78; N -0.98 3.80 0.64; N 2.75 -2.13 -1.97"}}, "cell 4": {"energy_above_the_free_gas_eV": {"r²SCAN+rVV10": -0.21, "rev-vdW-DF2": -0.15, "PBE0-D3(BJ)": -0.19, "r²SCAN": 0.11}, "r²SCAN+rVV10": {"zero-point_energy_above_the_free_gas's_eV": 0.04, "gas's_wavenumbers_per_cm": [60, 90, 120, 170, 190, 2460], "gas's_bonds_Å": [1.114], "nearest_contacts_Å": "N···H 2.45, N···H 2.65, N···H 2.78, N···N 2.87, N···H 2.94, N···N 3.06", "gas's_Bader_charge": -0.05, "from_its_centre_to_the_untouched_film's_nearest_atom_Å": 2.71, "film's_largest_move_Å": "N 0.07", "film's_strain_energy_eV": 0.01, "film's_bonds_changed": "none", "gas's_atoms_from_its_centre_Å": "N 0.54 -0.08 -0.12; N -0.54 0.08 0.12", "film's_atoms_within_4_Å_of_that_centre": "H -1.97 -1.81 -0.49; H 0.59 1.75 2.02; H 1.06 0.02 2.78; N 0.37 0.76 -2.85; N -0.44 2.73 -1.42; B 0.51 2.12 -2.33; H 3.05 -0.32 -0.94; N 1.63 -0.85 2.64; N 0.71 -2.98 1.02; Si 0.51 -2.08 2.43; N -1.18 -1.87 2.39; N 0.39 1.55 3.00; N -1.86 -2.82 -0.56; Si -0.20 -3.42 -0.38; B -1.04 0.43 -3.27; B -2.03 2.56 1.19; N -2.26 0.96 -2.61; H -1.17 -2.32 -2.49; N 0.98 -3.14 -1.68; N -2.46 1.72 2.22; Si 0.10 3.74 -0.12; N -0.85 3.41 1.31; N 1.78 3.37 -0.23; B 0.82 -2.34 -2.91; B -2.23 -1.14 2.93; Si -1.28 1.42 3.37; N -2.86 2.71 0.05"}}, "cell 5": {"energy_above_the_free_gas_eV": {"r²SCAN+rVV10": -0.37, "rev-vdW-DF2": -0.36, "PBE0-D3(BJ)": -0.36, "r²SCAN": -0.12}, "r²SCAN+rVV10": {"zero-point_energy_above_the_free_gas's_eV": 0.02, "gas's_wavenumbers_per_cm": [30, 50, 100, 100, 120, 2490], "gas's_bonds_Å": [1.113], "nearest_contacts_Å": "N···H 2.78, N···H 2.91, N···H 3.18, N···N 3.22, N···N 3.31, N···N 3.33", "gas's_Bader_charge": -0.03, "from_its_centre_to_the_untouched_film's_nearest_atom_Å": 3.14, "film's_largest_move_Å": "H 0.02", "film's_strain_energy_eV": 0.0, "film's_bonds_changed": "none", "gas's_atoms_from_its_centre_Å": "N -0.17 0.52 -0.10; N 0.17 -0.52 0.10", "film's_atoms_within_4_Å_of_that_centre": "H -2.51 1.68 0.85; H -3.21 -0.38 -0.47; N 3.15 0.80 -0.51; N -1.98 -1.56 2.26; H -1.88 2.65 -1.09; Si 3.29 0.60 1.23; N -3.37 1.27 0.50; N 2.79 -0.57 2.40; Si -2.82 -2.28 0.88; N -3.44 -1.36 -0.58; N -1.77 -3.31 0.04; B 0.13 0.30 3.78; N -1.22 0.73 3.56; N 0.55 -2.66 -2.76; N 2.64 2.15 1.88; Si -0.63 -2.39 3.08; H 0.16 3.56 1.74"}}}, "notes_on_the_results": {"doubts": ["The gas broke up or bonded to the film in 141 of the learned potential's 784 relaxations to a site. Those runs are left out. Many starts force it into tight places, so that share isn't a likelihood. Such a reaction could hold it more tightly, or carry it through in another form.", "At cell 1's lowest site, the film has settled 0.04 eV below its first form, even with the gas taken out, so that energy counts from the settled film."]}, "run_times": ["r²SCAN+rVV10 relaxation and vibrations of the free gas, in VASP (2 atoms): 443 s on 16 vCPUs (Intel Xeon).", "single points in r²SCAN+rVV10, then rev-vdW-DF2, then r²SCAN, then PBE0-D3(BJ), in VASP, 18 runs (2 to 126 atoms): 156 to 1,474 s each on 16 vCPUs (AMD EPYC, Intel Xeon).", "r²SCAN+rVV10 relaxation of the film alone, in VASP, 10 runs (124 atoms): 159 to 439 s each on 16 vCPUs (AMD EPYC, Intel Xeon).", "the search for sites and paths with the learned potential PET-MAD-S 1.6, 5 runs (126 atoms): 2,398 to 4,003 s each on 16 vCPUs (AMD EPYC, Intel Xeon).", "r²SCAN+rVV10 relaxation of the gas at a site, in VASP, 14 runs (126 atoms): 185 to 921 s each on 16 vCPUs (AMD EPYC, Intel Xeon).", "r²SCAN+rVV10 search for the saddle at a top, in VASP, 6 runs (126 atoms): 391 to 2,265 s each on 16 vCPUs (AMD EPYC).", "r²SCAN+rVV10 relaxations from both sides of the highest top, in VASP, 5 runs (126 atoms): 2,073 to 3,237 s each on 16 vCPUs (AMD EPYC, Intel Xeon).", "single points in r²SCAN+rVV10, in VASP, 10 runs (124 atoms): 173 to 386 s each on 16 vCPUs (AMD EPYC, Intel Xeon).", "r²SCAN+rVV10 vibrations of the gas in the held film, in VASP, 10 runs (126 atoms): 521 to 842 s each on 16 vCPUs (AMD EPYC, Intel Xeon)."]}